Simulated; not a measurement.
{"formula": "ZnGeO3", "space_group": "C2/c", "property": "electric field gradients and quadrupole couplings", "method": {"name": "r²SCAN", "program": "dft", "known_error": "In our tests on 74 crystals, 83 quadrupole couplings of various elements lay typically 10% from the measured ones, and within 25% four times in five, though small ones can be far off."}, "notes": ["The gradients are for atoms at rest. Vzz is the tensor's principal value of largest size. A coupling is the size of eQVzz/h, for the isotope's tabulated quadrupole moment Q (Stone, IAEA, INDC(NDS)-0833, 2021). A site's number counts its element's sites in the structure's order.", "The remaining notes are on the crystal's structure and ground state.", "The gap in r²SCAN is typically 20 to 30% too narrow, by our tests."], "caution": "Some of these results are doubtful; see the notes after them.", "structure": {"cell": {"a": 9.75, "b": 9.071, "c": 5.186, "beta": 102.93}, "sites": [["Zn", "4e", 0, 0.0948, 0.25], ["Zn", "4e", 0, 0.7357, 0.25], ["Ge", "8f", 0.1997, 0.4074, 0.2804], ["O", "8f", 0.1165, 0.0895, 0.6337], ["O", "8f", 0.117, 0.2567, 0.1129], ["O", "8f", 0.1411, 0.4332, 0.5813]], "relaxed_in": "r²SCAN", "starting_structure": "a calculated one from the Alexandria database"}, "values": {"sites": {"Zn1": {"Vzz_1e21_V_per_m2": 2.12, "asymmetry": 0.88, "Vzz_axis": "at 88° to its shortest bond (to O)", "isotope": "67Zn", "quadrupole_coupling_size_MHz": 6.25, "highest_NQR_line_MHz": 1.69}, "Zn2": {"Vzz_1e21_V_per_m2": -8.21, "asymmetry": 0.19, "Vzz_axis": "towards a neighbouring O", "isotope": "67Zn", "quadrupole_coupling_size_MHz": 24.2, "highest_NQR_line_MHz": 7.22}, "Ge": {"Vzz_1e21_V_per_m2": -9.16, "asymmetry": 0.35, "isotope": "73Ge", "quadrupole_coupling_size_MHz": 43.4, "highest_NQR_line_MHz": 7.17}, "O1": {"Vzz_1e21_V_per_m2": 9.23, "asymmetry": 0.09, "isotope": "17O", "quadrupole_coupling_size_MHz": 5.71, "highest_NQR_line_MHz": 1.71}, "O2": {"Vzz_1e21_V_per_m2": 10.6, "asymmetry": 0.72, "isotope": "17O", "quadrupole_coupling_size_MHz": 6.59, "highest_NQR_line_MHz": 1.83}, "O3": {"Vzz_1e21_V_per_m2": -11.1, "asymmetry": 0.8, "isotope": "17O", "quadrupole_coupling_size_MHz": 6.85, "highest_NQR_line_MHz": 1.87}}}, "ground_state": {"method": "r²SCAN", "program": "dft", "energy_above_hull_meV_per_atom": 35, "magnetic_order": "none"}, "notes_on_the_results": {"notes": ["Where the asymmetry is near 1, Vzz's sign and axis say little.", "The remaining notes are on the crystal's structure and ground state.", "The crystal's relaxation moved far from the starting structure.", "Another structure of this formula, one from the Materials Project in space group R-3, lies 19 meV per atom below the crystal."]}, "run_times": {"this_property": ["r²SCAN single point with electric field gradients (20 atoms, 180 k-points): 16 s on 16 vCPUs (AMD EPYC)."]}}